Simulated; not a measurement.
{"formula": "InGa2N3", "space_group": "Cmc2_1", "property": "point defect", "of": {"defect": "interstitial H"}, "method": {"name": "DD-RSH-CAM supercell at one k-point, with the atoms held where r²SCAN left them after a search in PBEsol, and corrected for its size", "program": "VASP 6.6.1, with our DFT code for the band gap and the permittivities, and pydefect 0.10.1 for the correction", "known_error": "Hydrogen's levels were 0.13 eV from measured ones on average in eight semiconductors."}, "notes": ["Charges from +1 to −1 were calculated, in a supercell of 72 atoms whose images lie 9.9 Å apart. There, at one mean-value k-point, away from Γ, VASP relaxed twelve defect structures with PBEsol, and then, with r²SCAN, the best at each charge that the defect held. A relaxation stops, often at its first step in the second functional, once it is predicted to gain under 4 meV more in the first or 8 meV in the second, and that gain is counted. One that runs out of steps may have up to 50 meV left. The size correction (after Kumagai and Oba) uses a static permittivity of 10.6 to 12.0 by axis.", "Only its likeliest places were calculated, so a lower one may have been missed. Only the nearest neighbours are listed, so longer bonds may be left out.", "A shallow level's depth isn't the hybrid's own, since the model takes its mass and permittivity from the study in r²SCAN.", "The remaining notes are on the crystal's structure and ground state.", "The gap in r²SCAN is typically 20 to 30% too narrow, by our tests."], "caution": "Some of these results are doubtful; see the notes after them.", "structure": {"cell": {"a": 9.919, "b": 5.72, "c": 5.335}, "sites": [["In", "4a", 0, 0.1751, 0], ["Ga", "8b", 0.1705, 0.3366, 0.4968], ["N", "4a", 0, 0.1926, 0.5935], ["N", "8b", 0.1804, 0.3467, 0.1304]], "relaxed_in": "r²SCAN", "starting_structure": "a calculated one from the Materials Project"}, "values": {"host_band_gap_eV": 2.42, "stable_charges": [1, 0], "transition_levels": [{"charges": "+1/0", "above_valence_band_eV": 2.41, "below_conduction_band_eV": 0.02, "kind": "shallow donor"}]}, "ground_state": {"method": "r²SCAN", "program": "our DFT code", "energy_above_hull_meV_per_atom": 12, "magnetic_order": "none"}, "notes_on_the_results": {"notes": ["VASP then ran DD-RSH-CAM on two of the defect's structures and on the perfect cell, with the atoms held. Those are the states that were stable in r²SCAN or might become so, and the hybrid hasn't tested any other charge. The valence-band top is the perfect cell's highest level, moved by r²SCAN's step from its k-point to the true top, and the gap of 2.4 eV is DD-RSH-CAM's by our DFT code. DD-RSH-CAM's share of exact exchange falls from 100% at short range to 16% at long range, which is the inverse of the crystal's electronic permittivity, and is half way between at 0.3 Å.", "As the Fermi level rises through the gap, the defect's charge goes from +1 to 0. (+1/0) is shallow: no deeper state of its electron was found, and a hydrogen-like model with a calculated band mass of 0.15 free-electron masses binds it by roughly 0.016 eV. No negative state was found to be stable in the gap.", "Counting from the valence-band top, the study from r²SCAN's energies, in HSE06's gap of 2.2 eV, has (+1/0) shallow, about 0.016 eV from the conduction-band bottom by a hydrogen-like model.", "At a charge of +1, it has 1 N at 1.04 Å.", "In DD-RSH-CAM some of the charge is in a band at a charge of 0, so that state is left out.", "These further numbers aren't settled. A state at a charge of 0 isn't counted, since some of the charge is in a band. If it is counted, then by DD-RSH-CAM's own states, at +1 and 0, (+1/0) lies 0.73 eV inside the conduction band. The energy of so spread an electron depends on the cell. At its one k-point, the perfect crystal's lowest empty level lies 1.28 eV above the conduction-band bottom, and the electron gains up to 0.30 eV by exchange with itself."]}, "run_times": {"this_property": ["Our DFT code, r²SCAN DFPT permittivity and Born charges with their ground state (12 atoms, 144 k-points, 576-point k-mesh for the density and further k-points of its own for the field's response): 9.1 min on 4 vCPUs (Intel Xeon Platinum 8488C).", "Our DFT code, RPA@r²SCAN dielectric matrix at one q-point with its ground state (12 atoms, 4 k-points, 631 empty bands, 150 eV screening cutoff): 9 s on 16 vCPUs (AMD EPYC).", "Our DFT code, DD-RSH-CAM single point (12 atoms, 90 k-points): 48 s on 16 vCPUs (AMD EPYC).", "Our DFT code, r²SCAN single point (12 atoms, 72 k-points): 5 s on 4 vCPUs (Intel Xeon 6975P-C).", "Our DFT code, HSE06 single point (12 atoms, 90 k-points): 46 s on 16 vCPUs (AMD EPYC).", "Our DFT code, r²SCAN single point with band energies (12 atoms, 150 k-points, bands at 4 k-points): 10 s on 4 vCPUs (AMD EPYC 9R45).", "Our DFT code, r²SCAN DFPT Γ-point phonons, permittivity and Born charges with their ground state (12 atoms, 144 k-points, 576-point k-mesh for the density and further k-points of its own for the field's response): 6.2 min on 4 vCPUs (AMD EPYC).", "pydefect, finite-size charge corrections, 13 runs: 2 to 4 s each on 4 vCPUs (AMD EPYC), summing to 37 s.", "Its runs, timed or not, include those on the perfect crystal, and the semilocal search for the defect's structures."]}}